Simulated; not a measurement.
{"formula": "Fe2P", "space_group": "P-62m", "property": "formation and cohesive energy", "units": {"formation energy": "eV per atom", "cohesive energy": "eV per atom"}, "notes": ["The measured volume is a single paper's, mostly at room temperature, and other papers' can differ from it by 1 or 2%.", "These energies are for 0 K, without zero-point motion, and without spin–orbit coupling unless their method names it.", "The starting structure is a measured one from the Crystallography Open Database, with 9 atoms in the primitive cell.", "Each ground state has the lowest of a few collinear magnetic orders, which needn't be the real crystal's.", "A method without structure_from relaxed the crystal itself. Its time sums all of its runs on this crystal, with any search of magnetic orders. A method with structure_from starts from that ground state, whose runs its time leaves out, and so does one with relaxed_again_from, which then relaxes the crystal by its own method. Runs on elements and free atoms, which many crystals share, are mostly left out too. Machines differ, so like runs' times can differ severalfold. K-points are counted before symmetry."], "calculated": {"the local density approximation": [{"method": "LDA", "program": "our DFT code", "notes": ["Its PAW files were made for PBE, and in tests two programs' LDA formation energies typically differed by 0.01 eV per atom, and by 0.02 in oxides."], "values": {"formation energy": -0.538}, "volume_above_measured_percent": -11.2, "magnetic_order": "ferromagnetic, undecided", "vCPU_hours": 5.3, "longest_run": "Our DFT code, LDA single point, with its SCF unconverged (18 atoms, 240 k-points, spin-polarised, light settings): 4.9 min on 4 vCPUs (AMD EPYC)", "notes_on_the_results": {"notes": ["Its formation energy is from hcp Fe (space group P6_3/mmc; LDA puts this form 160 meV per atom lower than bcc Fe) and black P (space group Cmce; measured enthalpies usually start from red P or else from white P, which lies higher)."]}}], "GGAs": [{"method": "AM05", "program": "VASP 6.6.1", "values": {"formation energy": -0.57}, "volume_above_measured_percent": -8.6, "magnetic_order": "antiferromagnetic", "notes_on_the_results": {"notes": ["Its formation energy is from hcp Fe (space group P6_3/mmc, antiferromagnetic in AM05, unlike the real metal; AM05 puts this form 46 meV per atom lower than bcc Fe) and black P (space group Cmce; measured enthalpies usually start from red P or else from white P, which lies higher)."]}}, {"method": "BLYP", "program": "our DFT code", "values": {"formation energy": -0.275}, "volume_above_measured_percent": 2.0, "magnetic_order": "ferromagnetic", "vCPU_hours": 3.4, "longest_run": "Our DFT code, BLYP relaxation (18 atoms, 294 k-points, spin-polarised, 14 steps): 4.1 min on 16 vCPUs (AMD EPYC)"}, {"method": "PBE", "program": "our DFT code", "values": {"formation energy": -0.471}, "volume_above_measured_percent": -3.1, "magnetic_order": "ferromagnetic", "vCPU_hours": 9.2, "longest_run": "Our DFT code, PBE relaxation (18 atoms, 294 k-points, spin-polarised, 8 steps): 19 min on 16 vCPUs (Intel Xeon)"}, {"method": "PBEsol", "program": "our DFT code", "values": {"formation energy": -0.549}, "volume_above_measured_percent": -8.0, "magnetic_order": "antiferromagnetic", "vCPU_hours": 2.2, "longest_run": "Our DFT code, PBEsol single point (9 atoms, 360 k-points, spin-polarised, light settings): 4.9 min on 4 vCPUs (AMD EPYC)", "notes_on_the_results": {"notes": ["Its formation energy is from hcp Fe (space group P6_3/mmc, antiferromagnetic in PBEsol, unlike the real metal; PBEsol puts this form 37 meV per atom lower than bcc Fe) and black P (space group Cmce; measured enthalpies usually start from red P or else from white P, which lies higher)."]}}, {"method": "revPBE", "program": "our DFT code", "values": {"formation energy": -0.427}, "volume_above_measured_percent": -1.5, "magnetic_order": "ferromagnetic", "vCPU_hours": 1.9, "longest_run": "Our DFT code, revPBE single point (9 atoms, 360 k-points, spin-polarised, light settings): 2.2 min on 4 vCPUs (AMD EPYC)"}, {"method": "RPBE", "program": "our DFT code", "values": {"formation energy": -0.41}, "volume_above_measured_percent": -0.9, "magnetic_order": "ferromagnetic", "vCPU_hours": 2.2, "longest_run": "Our DFT code, RPBE single point (9 atoms, 360 k-points, spin-polarised, light settings): 3.2 min on 4 vCPUs (Intel Xeon)"}], "GGAs with dispersion forces": [{"method": "BEEF-vdW", "program": "VASP 6.6.1", "values": {"formation energy": -0.402}, "volume_above_measured_percent": -2.4, "magnetic_order": "ferromagnetic"}, {"method": "optB88-vdW", "program": "VASP 6.6.1", "values": {"formation energy": -0.412}, "volume_above_measured_percent": -2.7, "magnetic_order": "ferromagnetic"}, {"method": "PBE+D3", "program": "our DFT code", "values": {"formation energy": -0.562}, "volume_above_measured_percent": -6.1, "magnetic_order": "ferromagnetic, undecided", "vCPU_hours": 2.9, "longest_run": "Our DFT code, PBE+D3 relaxation (18 atoms, 240 k-points, spin-polarised, 11 steps): 5.3 min on 16 vCPUs (Intel Xeon)"}, {"method": "rev-vdW-DF2", "program": "VASP 6.6.1", "values": {"formation energy": -0.472}, "volume_above_measured_percent": -4.4, "magnetic_order": "ferromagnetic, undecided"}, {"method": "revPBE+D3", "program": "our DFT code", "values": {"formation energy": -0.607}, "volume_above_measured_percent": -7.3, "magnetic_order": "ferromagnetic", "vCPU_hours": 2.9, "longest_run": "Our DFT code, revPBE+D3 relaxation (18 atoms, 240 k-points, spin-polarised, 11 steps): 4.1 min on 16 vCPUs (Intel Xeon)"}, {"method": "rVV10", "program": "VASP 6.6.1", "values": {"formation energy": -0.354}, "volume_above_measured_percent": -1.5, "magnetic_order": "ferromagnetic"}, {"method": "vdW-DF-cx", "program": "VASP 6.6.1", "values": {"formation energy": -0.515}, "volume_above_measured_percent": -7.0, "magnetic_order": "antiferromagnetic, undecided"}, {"method": "vdW-DF2", "program": "VASP 6.6.1", "values": {"formation energy": -0.18}, "volume_above_measured_percent": 4.4, "magnetic_order": "ferromagnetic"}, {"method": "vdW-DF3-opt2", "program": "VASP 6.6.1", "values": {"formation energy": -0.481}, "volume_above_measured_percent": -6.1, "magnetic_order": "antiferromagnetic, undecided"}], "meta-GGAs": [{"method": "LAK", "program": "VASP 6.6.1", "values": {"formation energy": -0.122}, "volume_above_measured_percent": 8.7, "magnetic_order": "antiferromagnetic"}, {"method": "MS2", "program": "VASP 6.6.1", "notes": ["In our tests on magnetic metals, MS2's runs in VASP on one structure settled in states up to 0.17 eV per atom apart."], "values": {"formation energy": -0.414}, "volume_above_measured_percent": -5.3, "magnetic_order": "antiferromagnetic"}, {"method": "OFR2", "program": "VASP 6.6.1", "notes": ["In our tests this functional took one or more elements, which it isn't run on, to energies that seem too low by over 0.1 eV per atom. A compound could do the same."], "values": {"formation energy": -0.405}, "volume_above_measured_percent": -5.4, "magnetic_order": "ferromagnetic"}, {"method": "revTPSS", "program": "VASP 6.6.1", "notes": ["In our tests this functional took one or more elements, which it isn't run on, to energies that seem too low by over 0.1 eV per atom. A compound could do the same."], "values": {"formation energy": -0.497}, "volume_above_measured_percent": -6.6, "magnetic_order": "ferromagnetic"}, {"method": "r²SCAN", "program": "our DFT code", "values": {"formation energy": -0.306, "cohesive energy": 4.54}, "volume_above_measured_percent": -4.4, "magnetic_order": "ferromagnetic", "vCPU_hours": 3.2, "H100_GPU_hours": 0.0012, "longest_run": "Our DFT code, r²SCAN single point (18 atoms, 180 k-points, spin-polarised, light settings): 3.2 min on 16 vCPUs (Intel Xeon)"}, {"method": "r²SCAN", "program": "VASP 6.6.1", "values": {"formation energy": -0.304, "cohesive energy": 4.55}, "volume_above_measured_percent": -4.6, "magnetic_order": "ferromagnetic"}, {"method": "r²SCAN+D3", "program": "our DFT code", "values": {"formation energy": -0.358}, "volume_above_measured_percent": -5.7, "magnetic_order": "ferromagnetic", "vCPU_hours": 4.1, "longest_run": "Our DFT code, r²SCAN+D3 single point (9 atoms, 396 k-points, spin-polarised, light settings): 4.8 min on 4 vCPUs (AMD EPYC)"}, {"method": "r²SCAN+D4", "program": "our DFT code", "values": {"formation energy": -0.341}, "volume_above_measured_percent": -5.2, "magnetic_order": "ferromagnetic", "vCPU_hours": 3.3, "longest_run": "Our DFT code, r²SCAN+D4 single point (18 atoms, 198 k-points, spin-polarised, light settings): 2.6 min on 16 vCPUs (AMD EPYC)"}, {"method": "r²SCAN+rVV10", "program": "our DFT code", "values": {"formation energy": -0.331, "cohesive energy": 4.8}, "volume_above_measured_percent": -5.1, "magnetic_order": "ferromagnetic", "vCPU_hours": 5.1, "longest_run": "Our DFT code, r²SCAN+rVV10 single point (18 atoms, 198 k-points, spin-polarised, light settings): 7.0 min on 16 vCPUs (Intel Xeon)"}], "hybrid functionals": [{"method": "B3LYP", "program": "our DFT code", "values": {"formation energy": -0.141}, "volume_above_measured_percent": 12.5, "magnetic_order": "antiferromagnetic", "vCPU_hours": 131, "H100_GPU_hours": 0.0012, "longest_run": "Our DFT code, B3LYP relaxation (18 atoms, 144 k-points, spin-polarised, 9 steps): 1.7 h on 32 vCPUs (AMD EPYC)"}, {"method": "HSE06", "program": "our DFT code", "values": {"formation energy": -0.262}, "volume_above_measured_percent": 10.6, "magnetic_order": "antiferromagnetic", "vCPU_hours": 85, "H100_GPU_hours": 0.0012, "longest_run": "Our DFT code, HSE06 relaxation (18 atoms, 144 k-points, spin-polarised, 10 steps): 1.8 h on 32 vCPUs (Intel Xeon)"}, {"method": "HSE06+D3", "program": "our DFT code", "values": {"formation energy": -0.324}, "volume_above_measured_percent": 4.6, "magnetic_order": "antiferromagnetic", "vCPU_hours": 92, "longest_run": "Our DFT code, HSE06+D3 relaxation (18 atoms, 144 k-points, spin-polarised, 11 steps): 2.1 h on 32 vCPUs (Intel Xeon)"}, {"method": "HSEsol", "program": "our DFT code", "values": {"formation energy": -0.276}, "volume_above_measured_percent": 5.2, "magnetic_order": "antiferromagnetic", "vCPU_hours": 70, "H100_GPU_hours": 0.0012, "longest_run": "Our DFT code, HSEsol relaxation (18 atoms, 144 k-points, spin-polarised, 10 steps): 82 min on 32 vCPUs (AMD EPYC)"}, {"method": "PBE0", "program": "our DFT code", "values": {"formation energy": -0.266}, "volume_above_measured_percent": 10.3, "magnetic_order": "antiferromagnetic", "vCPU_hours": 226, "H100_GPU_hours": 0.0012, "longest_run": "Our DFT code, PBE0 relaxation (18 atoms, 144 k-points, spin-polarised, 14 steps): 4.6 h on 32 vCPUs (Intel Xeon)"}, {"method": "r²SCAN0", "program": "our DFT code", "values": {"formation energy": -0.252}, "volume_above_measured_percent": 14.1, "magnetic_order": "antiferromagnetic", "vCPU_hours": 101, "H100_GPU_hours": 0.0012, "longest_run": "Our DFT code, r²SCAN0 relaxation (18 atoms, 48 k-points, spin-polarised, 8 steps): 2.0 h on 16 vCPUs (Intel Xeon)"}, {"method": "r²SCANh", "program": "our DFT code", "values": {"formation energy": -0.208}, "volume_above_measured_percent": 4.1, "magnetic_order": "antiferromagnetic", "vCPU_hours": 61, "H100_GPU_hours": 0.0012, "longest_run": "Our DFT code, r²SCANh relaxation (18 atoms, 144 k-points, spin-polarised, 10 steps): 57 min on 32 vCPUs (AMD EPYC)"}]}, "without_a_value": [{"methods": ["optB86b-vdW in VASP"], "why": "It ran, and gave no value of this that we count. Its report says: Elemental Fe couldn't be calculated in optB86b-vdW, so there is no formation energy."}, {"methods": ["PBE+U in our DFT code"], "why": "It ran, and gave no value of this that we count."}, {"methods": ["SCAN in VASP"], "why": "Our set-up doesn't run it."}], "notes_on_the_results": {"notes_on_several_methods": [{"methods": ["BLYP", "PBE", "revPBE", "RPBE", "BEEF-vdW", "optB88-vdW", "PBE+D3", "rev-vdW-DF2", "revPBE+D3", "rVV10", "vdW-DF-cx", "vdW-DF2", "vdW-DF3-opt2", "LAK", "MS2", "OFR2", "revTPSS", "r²SCAN", "r²SCAN+D3", "r²SCAN+D4", "r²SCAN+rVV10", "B3LYP", "HSE06", "HSE06+D3", "HSEsol", "PBE0", "r²SCAN0", "r²SCANh"], "note": "Its formation energy is from ferromagnetic bcc Fe (space group Im-3m) and black P (space group Cmce; measured enthalpies usually start from red P or else from white P, which lies higher)."}, {"methods": ["LAK", "B3LYP", "HSE06", "HSE06+D3", "HSEsol", "PBE0", "r²SCAN0"], "note": "Its relaxed structure has space group Amm2."}]}}